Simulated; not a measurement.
{"formula": "Zr2CoSi", "space_group": "P2_1/m", "property": "plasma frequency and Fermi velocity", "method": {"name": "r²SCAN", "program": "The DFT code and BoltzTraP2 26.3.1", "known_error": "In our tests on 28 metals, its plasma frequencies missed the measured ones by 13% in the median and were mostly too high, most of all in the magnets Fe and FeSn, at 1.7 and 2.6 times the measured."}, "notes": ["BoltzTraP2 interpolated the bands from 3061 irreducible k-points. The sums over the Fermi surface are at 300 K, without spin–orbit coupling, averaged over magnetic domains. The plasma frequency is Drude's, unscreened. All electrons are taken to have one mean free path λ, which isn't calculated. Correlations that make electrons heavier are left out.", "These are the figures of the magnetic order that is given, and can change much with that order.", "The remaining notes are on the crystal's structure and ground state.", "r²SCAN puts the magnetic metals Cr, Fe and Co too low in energy beside many of their compounds, so one that has been made can seem unstable, most of all where that element is among its competing phases.", "r²SCAN can give a metal moments that are too large, or that the real one lacks, and can choose the wrong order."], "values": {"plasma_frequency_eV": 2.34, "rms_fermi_velocity_1e5_m_per_s": 2.03, "resistivity_times_mean_free_path_1e-16_ohm_m2": 20.4, "lowest_plasma_frequency_eV": 1.94, "highest_plasma_frequency_eV": 2.62, "resistivity_times_mean_free_path_along_best_axis_1e-16_ohm_m2": 16.4, "resistivity_times_mean_free_path_along_worst_axis_1e-16_ohm_m2": 27.6}, "structure": {"cell": {"a": 5.39, "b": 3.729, "c": 7.397, "beta": 110.65}, "sites": [["Zr", "2e", 0.211, 0.25, 0.4405], ["Zr", "2e", 0.2165, 0.25, 0.9132], ["Co", "2e", 0.6458, 0.25, 0.2884], ["Si", "2e", 0.6529, 0.25, 0.7892]], "relaxed_in": "r²SCAN", "starting_structure": "a calculated one from the Alexandria database"}, "ground_state": {"method": "r²SCAN", "program": "dft", "energy_above_hull_meV_per_atom": 86, "magnetic_order": "antiferromagnetic"}, "notes_on_the_results": {"notes": ["The plasma frequency is 2.62 eV along b, 2.40 at 16° from c and 1.94 at 16° from the normal to the bc plane, with a root mean square of 2.34. On their own k-mesh, these sums have 0.89 states per eV and atom at the Fermi level.", "The resistivity times λ is 16.4 × 10⁻¹⁶ Ω m² along b, 20.2 along [10−1] and 27.6 at 20° from [101], with a harmonic mean of 20.4.", "The remaining notes are on the crystal's structure and ground state.", "Another structure of this formula, one from OQMD in space group Pmc2_1, lies 16 meV per atom below the crystal."]}, "run_times": {"this_property": ["r²SCAN single point with band energies, 15 runs (16 atoms, 352 k-points, spin-polarised): from 2.1 min (bands at 152 k-points) to 5.8 min (bands at 320 k-points) on 16 vCPUs (Intel Xeon), summing to 48 min.", "BoltzTraP2, band interpolation and Boltzmann transport, 4 runs (16 atoms, 18 bands): from 4 s (152 irreducible k-points) to 41 s (3,061 irreducible k-points) on 4 vCPUs (Intel Xeon), summing to 57 s.", "Together these used 13 vCPU-hours."]}}